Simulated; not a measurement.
{"material": "amorphous Hf₀.₆Ta₀.₄O₂.₂ on InP", "family": "amorphous insulators on silicon, germanium and other cubic channels", "design": {"channel": "InP", "host": "Hf", "guest": "Ta", "share": 0.4, "nitrogen": 0}, "what": "one cell of amorphous Hf₀.₆Ta₀.₄O₂.₂", "formula": "Hf18Ta12O66", "method": "Quenched from the melt with the learned potential PET-MAD, which also gave the vibrations, and relaxed with its cell in r²SCAN (our DFT code). The gap with vibrations is from one snapshot, so its difference from the gap at rest is noisy. A gap is at Γ. It passes over one filled level for every 20 anions, and up to as many empty ones that are spread over fewer than ten atoms. The optical permittivity is from r²SCAN in VASP.", "check_against_measurements": {"summary": "This method failed its check, against internal photoemission from one group on 12 channels and photoemission from seven groups on silicon. Between channels, a change in the insulator's conduction edge over the channel's valence edge was 0.68 eV off (root mean square), where 0.5 was allowed and predicting no change gives 0.70. A change of insulator was 0.69 eV off for electrons, against 0.64, and 0.87 for holes, against 0.92. Without silica, both were about twice as far off as predicting no change. Against internal photoemission, the conduction edges of insulators other than silica lay 0.5 eV too low on silicon, on average, and 0.5 eV too high on germanium. Barriers for holes were 0.7 eV too high on average, and Al₂O₃'s and HfO₂'s on silicon 0.9 to 2.3 eV too high. Nine of the alloy channels weren't compared, SiGe among them. The channel's gap, which the barrier for electrons subtracts, is unchecked, as are the density, the permittivity and the bonds.", "properties": {}}, "caveats": ["By our own rule, a cell is partly crystallised if its cations' strongest Bragg peak is over half a perfect crystal's. Glassy ones have 0.15 to 0.4 of it, and some lie between.", "The hybrid's gaps of these glasses can miss those of real films by about 2 eV either way. Silica's is 9.9 eV against a measured 8.9 (Afanas'ev and Stesmans, 2000)."], "quench_ps": 13.8, "partly_crystallised": false, "density_g_cm3": 8.25, "optical_permittivity_zz": 4.007, "gap_ev": {"r2scan": 4.12, "hse06": 5.207, "dielectric_dependent_pbe0": 5.973, "dielectric_dependent_pbe0_with_vibrations": 5.985}, "cations": {"Hf": {"anions_around": 6.389, "median_bond_angstrom": 2.11}, "Ta": {"anions_around": 5.75, "median_bond_angstrom": 1.956}}, "largest_force_left_ev_angstrom": 0.024, "structure_from_learned_potential": {"lattice_angstrom": [[10.916, 0.0, 0.0], [0.0, 10.916, 0.0], [0.0, 0.0, 10.916]], "sites_fractional": [["O", 0.0691, 0.3504, 0.2846], ["Ta", 0.244, 0.3233, 0.6571], ["O", 0.4473, 0.8293, 0.0494], ["O", 0.5382, 0.2248, 0.0451], ["Hf", 0.0068, 0.4505, 0.4535], ["Ta", 0.8057, 0.894, 0.2439], ["O", 0.8818, 0.997, 0.8812], ["O", 0.7779, 0.6663, 0.6268], ["O", 0.697, 0.6952, 0.1336], ["O", 0.6116, 0.6281, 0.4144], ["Hf", 0.7452, 0.0288, 0.7655], ["O", 0.7215, 0.4824, 0.8317], ["Ta", 0.3944, 0.7363, 0.6613], ["O", 0.0241, 0.6259, 0.54], ["O", 0.9168, 0.2489, 0.4459], ["Hf", 0.2718, 0.8009, 0.976], ["Hf", 0.1891, 0.7064, 0.4355], ["O", 0.7979, 0.7642, 0.932], ["Hf", 0.2112, 0.4662, 0.9396], ["O", 0.916, 0.5699, 0.8597], ["O", 0.1008, 0.5146, 0.1034], ["Hf", 0.7655, 0.5865, 0.2804], ["O", 0.367, 0.2046, 0.6991], ["O", 0.377, 0.6427, 0.4972], ["O", 0.4549, 0.5944, 0.7238], ["O", 0.8443, 0.2039, 0.7289], ["O", 0.5922, 0.6685, 0.9169], ["O", 0.5675, 0.3492, 0.7434], ["O", 0.2269, 0.8945, 0.1386], ["O", 0.375, 0.3712, 0.9092], ["Hf", 0.5227, 0.4779, 0.855], ["O", 0.035, 0.3723, 0.9244], ["O", 0.4477, 0.1314, 0.4661], ["O", 0.8035, 0.7595, 0.3597], ["O", 0.1416, 0.0825, 0.333], ["O", 0.3463, 0.0925, 0.9245], ["O", 0.2076, 0.4598, 0.7506], ["O", 0.0223, 0.0163, 0.6001], ["O", 0.3228, 0.1419, 0.1774], ["Ta", 0.6079, 0.8235, 0.0075], ["Hf", 0.4226, 0.0277, 0.7728], ["Hf", 0.0552, 0.6975, 0.1887], ["O", 0.7643, 0.9163, 0.6329], ["O", 0.4063, 0.4648, 0.294], ["O", 0.5784, 0.0995, 0.7057], ["Ta", 0.4779, 0.5112, 0.4384], ["O", 0.6621, 0.4309, 0.2644], ["Hf", 0.9658, 0.8462, 0.9281], ["Ta", 0.9282, 0.6247, 0.6856], ["O", 0.2828, 0.8685, 0.3978], ["O", 0.8383, 0.5115, 0.1003], ["O", 0.0958, 0.7353, 0.009], ["O", 0.5253, 0.8226, 0.5956], ["O", 0.6313, 0.2027, 0.2665], ["O", 0.3827, 0.39, 0.5519], ["Ta", 0.7407, 0.3096, 0.389], ["Hf", 0.6786, 0.3221, 0.1106], ["O", 0.2279, 0.6524, 0.2449], ["O", 0.377, 0.8316, 0.8126], ["O", 0.8176, 0.3003, 0.989], ["Hf", 0.8748, 0.3695, 0.8235], ["O", 0.5998, 0.3863, 0.4837], ["O", 0.1464, 0.9135, 0.8718], ["O", 0.8421, 0.2895, 0.2312], ["O", 0.0251, 0.186, 0.1216], ["O", 0.1231, 0.3093, 0.5287], ["Hf", 0.1389, 0.9115, 0.6897], ["O", 0.6092, 0.4678, 0.0249], ["O", 0.4589, 0.9812, 0.2664], ["O", 0.2564, 0.3536, 0.0926], ["O", 0.2982, 0.9827, 0.6524], ["O", 0.9921, 0.7776, 0.7474], ["O", 0.3009, 0.621, 0.9514], ["Ta", 0.7543, 0.5959, 0.9667], ["O", 0.2164, 0.7528, 0.6237], ["Hf", 0.2252, 0.4663, 0.2454], ["O", 0.9555, 0.5722, 0.2898], ["Ta", 0.0038, 0.1699, 0.2861], ["O", 0.9401, 0.4365, 0.6537], ["O", 0.8844, 0.0378, 0.293], ["O", 0.6093, 0.9433, 0.8775], ["O", 0.1799, 0.5132, 0.4195], ["Ta", 0.3699, 0.2207, 0.0359], ["Hf", 0.5266, 0.2519, 0.6007], ["Ta", 0.2809, 0.9818, 0.2709], ["Hf", 0.6915, 0.794, 0.5187], ["O", 0.9259, 0.8384, 0.1312], ["Hf", 0.9934, 0.1889, 0.617], ["O", 0.8179, 0.464, 0.4312], ["O", 0.6861, 0.9369, 0.1303], ["O", 0.1258, 0.2166, 0.737], ["O", 0.6729, 0.9382, 0.3902], ["Hf", 0.9732, 0.3699, 0.1007], ["O", 0.0607, 0.7911, 0.3434], ["Ta", 0.5649, 0.074, 0.3623], ["O", 0.6821, 0.1776, 0.4917]]}, "structure_after_r2scan": {"lattice_angstrom": [[10.94, 0.022, 0.106], [0.022, 10.822, -0.027], [0.106, -0.027, 10.949]], "sites_fractional": [["O", 0.0689, 0.3499, 0.2849], ["Ta", 0.2422, 0.3231, 0.6543], ["O", 0.4458, 0.8316, 0.0472], ["O", 0.5403, 0.2233, 0.0444], ["Hf", 0.0056, 0.4508, 0.4533], ["Ta", 0.8019, 0.8936, 0.2437], ["O", 0.8802, 0.997, 0.8794], ["O", 0.7761, 0.6665, 0.6283], ["O", 0.6959, 0.6959, 0.1363], ["O", 0.6115, 0.628, 0.4142], ["Hf", 0.7446, 0.0301, 0.7658], ["O", 0.7246, 0.4789, 0.8333], ["Ta", 0.3933, 0.7352, 0.6582], ["O", 0.0214, 0.628, 0.5396], ["O", 0.9158, 0.2475, 0.4446], ["Hf", 0.2716, 0.8042, 0.974], ["Hf", 0.1879, 0.7072, 0.4351], ["O", 0.7971, 0.7646, 0.9348], ["Hf", 0.2141, 0.4669, 0.9409], ["O", 0.9153, 0.5696, 0.8611], ["O", 0.1044, 0.5158, 0.1043], ["Hf", 0.7664, 0.5869, 0.2808], ["O", 0.365, 0.2062, 0.7009], ["O", 0.3768, 0.642, 0.4956], ["O", 0.4561, 0.5954, 0.724], ["O", 0.8443, 0.2037, 0.729], ["O", 0.5935, 0.6681, 0.9189], ["O", 0.5667, 0.3536, 0.7396], ["O", 0.2245, 0.8931, 0.1411], ["O", 0.3798, 0.3724, 0.9126], ["Hf", 0.5256, 0.4808, 0.8565], ["O", 0.0383, 0.3742, 0.9265], ["O", 0.445, 0.1329, 0.4668], ["O", 0.8045, 0.7592, 0.3603], ["O", 0.1407, 0.0826, 0.334], ["O", 0.3468, 0.0902, 0.9258], ["O", 0.2098, 0.4589, 0.752], ["O", 0.0215, 0.0143, 0.5985], ["O", 0.3261, 0.1417, 0.1794], ["Ta", 0.6074, 0.8255, 0.0084], ["Hf", 0.4194, 0.0276, 0.7697], ["Hf", 0.0579, 0.6994, 0.1888], ["O", 0.7641, 0.9178, 0.6319], ["O", 0.4072, 0.4628, 0.2917], ["O", 0.577, 0.0992, 0.7054], ["Ta", 0.4784, 0.5094, 0.4349], ["O", 0.6627, 0.4311, 0.2647], ["Hf", 0.9649, 0.8477, 0.9302], ["Ta", 0.9253, 0.6249, 0.6858], ["O", 0.2836, 0.8691, 0.3987], ["O", 0.8396, 0.5119, 0.1011], ["O", 0.0976, 0.7361, 0.008], ["O", 0.5246, 0.8238, 0.5949], ["O", 0.6305, 0.2026, 0.2671], ["O", 0.3813, 0.3897, 0.5484], ["Ta", 0.741, 0.3083, 0.3884], ["Hf", 0.6793, 0.3204, 0.1114], ["O", 0.2293, 0.6521, 0.246], ["O", 0.375, 0.833, 0.8099], ["O", 0.8205, 0.2992, 0.9903], ["Hf", 0.8798, 0.3673, 0.8265], ["O", 0.5995, 0.386, 0.4827], ["O", 0.1437, 0.9164, 0.8722], ["O", 0.8425, 0.2879, 0.2309], ["O", 0.0284, 0.1854, 0.1208], ["O", 0.1226, 0.3087, 0.5268], ["Hf", 0.1367, 0.9121, 0.6911], ["O", 0.6118, 0.4669, 0.0262], ["O", 0.459, 0.9787, 0.2667], ["O", 0.2562, 0.3519, 0.0928], ["O", 0.2953, 0.9841, 0.6517], ["O", 0.991, 0.7771, 0.7495], ["O", 0.3034, 0.6226, 0.9497], ["Ta", 0.7557, 0.5946, 0.9687], ["O", 0.2153, 0.753, 0.6234], ["Hf", 0.2269, 0.4655, 0.2461], ["O", 0.9565, 0.5724, 0.288], ["Ta", 0.0031, 0.1685, 0.2848], ["O", 0.9405, 0.4367, 0.6537], ["O", 0.8829, 0.037, 0.2904], ["O", 0.6115, 0.9427, 0.8782], ["O", 0.1788, 0.5127, 0.4193], ["Ta", 0.3724, 0.2193, 0.0361], ["Hf", 0.5262, 0.2523, 0.601], ["Ta", 0.2808, 0.9812, 0.2716], ["Hf", 0.6922, 0.7947, 0.5196], ["O", 0.9248, 0.8365, 0.1316], ["Hf", 0.9928, 0.1878, 0.6141], ["O", 0.8175, 0.4637, 0.4307], ["O", 0.6846, 0.9386, 0.1309], ["O", 0.121, 0.2172, 0.7347], ["O", 0.6703, 0.9368, 0.3902], ["Hf", 0.976, 0.3709, 0.1027], ["O", 0.0614, 0.7922, 0.3447], ["Ta", 0.5622, 0.0733, 0.3619], ["O", 0.6815, 0.1751, 0.4904]]}, "run_times": ["r²SCAN and HSE06 on the channel's crystal in our DFT code (8 atoms): 28 s on 16 vCPUs (AMD EPYC).", "melt, quench and vibrations of the glass with PET-MAD, 6 runs (96 atoms): 2,324 to 2,488 s each on 4 vCPUs (AMD EPYC).", "r²SCAN relaxation of the glass in our DFT code, 6 runs (96 atoms): 133 to 468 s each on 16 vCPUs (AMD EPYC, Intel Xeon).", "levels of the glass in our DFT code, once with HSE06 and twice with dielectric-dependent PBE0, 6 runs (96 atoms): 323 to 641 s each on 16 vCPUs (AMD EPYC, Intel Xeon).", "melt and quench of the insulator on the channel with PET-MAD, 10 runs (244 atoms): 1,042 to 1,376 s each on 16 vCPUs (AMD EPYC).", "r²SCAN relaxation of the stack in our DFT code, 10 runs (244 atoms): 355 to 905 s each on 16 vCPUs (AMD EPYC, Intel Xeon)."]}